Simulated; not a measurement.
{"formula": "V4W4Mo3", "space_group": "C2/m", "property": "Bader charges", "method": {"name": "r²SCAN, with Bader's analysis of the density", "program": "our DFT code", "known_error": "In our tests on over 100 crystals, our DFT code's and VASP's mean charges of an element differed by 0.01 e in the median, and by about 0.3 e at most, in perchlorates, where our DFT code's match a calculation with all the electrons."}, "notes": ["Sites are numbered by element in the order of the structure's list, and are given only where an element's atoms differ by 0.05 e or more.", "A Bader charge is not an oxidation state: in a salt it's usually smaller, and in an alloy it also counts how the atoms share the space.", "Our own script averages the atoms' charges, and gives any maximum of the density on a bond between two like atoms of a non-metal or metalloid to those atoms.", "Electrons between the atoms, as in an electride, count as an atom's unless the density has a maximum there.", "The values leave out spin–orbit coupling."], "values": {"mean_charges_e": {"V": 0.69, "W": -0.48, "Mo": -0.28}, "charges_of_unlike_sites_e": {"V1": 0.76, "V2": 0.63, "W1": -0.52, "W2": -0.44, "Mo1": -0.43, "Mo2": -0.21}, "mean_basin_volumes_Å3": {"V": 10.9, "W": 17.7, "Mo": 16.4}}, "structure": {"cell": {"a": 27.811, "b": 4.354, "c": 2.704, "beta": 93.88}, "sites": [["V", "4i", 0.1815, 0, 0.4492], ["V", "4i", 0.4555, 0, 0.6467], ["W", "4i", 0.0906, 0, 0.7306], ["W", "4i", 0.2729, 0, 0.182], ["Mo", "2a", 0, 0, 0], ["Mo", "4i", 0.3641, 0, 0.91]], "relaxed_in": "r²SCAN", "starting_structure": "a calculated one from the Alexandria database"}, "ground_state": {"method": "r²SCAN", "program": "our DFT code", "energy_above_hull_meV_per_atom": 12, "magnetic_order": "none"}, "run_times": {"this_property": ["Our DFT code, r²SCAN single point with Bader charges (11 atoms, 560 k-points): 21 s on 16 vCPUs (AMD EPYC)."]}}